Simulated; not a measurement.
{"formula": "C14H10ClN3Pd", "space_group": "C2/c", "property": "relaxed structure and formation energy", "method": {"name": "r²SCAN+rVV10", "program": "dft", "known_error": "On molecular and organic crystals with hydrogen in our tests, none with a Hubbard U, it put 14 formation energies 0.1 eV per atom below their measured enthalpies, and made volumes 5% too small, on average. Its competing phases and elements may have used any of our builds. Put on one zero, their energies agreed within 0.13 meV per atom in nine of ten, but about one magnetic run in fifty ended in another state."}, "notes": ["The hull is built from a list of measured and predicted phases of these elements, in the same method. Most of those were relaxed by a learned potential and then loosely by DFT, which in a few left the potential's cell as it was.", "In our tests the cohesive energies of 22 transition metals missed by 0.4 eV per atom on average, and a compound carries its elements' errors in proportion.", "The formation energy leaves out zero-point energy, which matters with so much hydrogen.", "The cohesive energy is relative to free atoms, and not to free molecules.", "An organic compound can lie far above the hull and still keep, since its bonds change only over high barriers.", "The groups are judged by their atoms' distances, and leave out bonds to metals.", "A label such as C1 counts that element's sites, in the structure's order.", "The formation energy is relative to fcc Pd (ferromagnetic in r²SCAN+rVV10, unlike the real metal; the moments lower that metal by about 10 meV per Pd atom), graphite, N₂ molecules, H₂ molecules and Cl₂ molecules.", "Our list of phases has no other structure of this formula, so none was compared.", "In a crystal of molecules, the gap in r²SCAN+rVV10 was typically 35 to 45% narrower than by G₀W₀ in our tests."], "structure": {"cell": {"a": 10.613, "b": 13.351, "c": 8.635, "beta": 100.84}, "sites": [["Pd", "4e", 0, 0.0791, 0.25], ["C", "8f", 0.0501, 0.2183, 0.707], ["C", "8f", 0.0799, 0.1172, 0.682], ["C", "8f", 0.1657, 0.0552, 0.6126], ["C", "8f", 0.1626, 0.4801, 0.5244], ["C", "8f", 0.1833, 0.4179, 0.0078], ["C", "8f", 0.2196, 0.1117, 0.0697], ["C", "8f", 0.2379, 0.4113, 0.4638], ["N", "4e", 0, 0.9384, 0.25], ["N", "8f", 0.1463, 0.0462, 0.1287], ["H", "8f", 0.0954, 0.2834, 0.6675], ["H", "8f", 0.0883, 0.4547, 0.5856], ["H", "8f", 0.1268, 0.3622, 0.0556], ["H", "8f", 0.1979, 0.1898, 0.0865], ["H", "8f", 0.2224, 0.3316, 0.4724], ["Cl", "4e", 0, 0.2539, 0.25]], "relaxed_in": "r²SCAN+rVV10", "before_relaxation": {"source": "a measured one from the Crystallography Open Database", "space_group": "C2/c", "cell": {"a": 10.611, "b": 13.49, "c": 8.878, "beta": 99.56}, "sites": [["Pd", "4e", 0, 0.0781, 0.25], ["C", "8f", 0.0492, 0.2158, 0.7064], ["C", "8f", 0.0794, 0.1166, 0.6815], ["C", "8f", 0.165, 0.0545, 0.6089], ["C", "8f", 0.1657, 0.4809, 0.5301], ["C", "8f", 0.1868, 0.4196, 0.0143], ["C", "8f", 0.2171, 0.111, 0.0645], ["C", "8f", 0.2391, 0.4128, 0.4671], ["N", "4e", 0, 0.9383, 0.25], ["N", "8f", 0.1445, 0.0453, 0.1268], ["H", "8f", 0.0878, 0.2713, 0.6714], ["H", "8f", 0.1021, 0.4594, 0.5831], ["H", "8f", 0.1376, 0.3731, 0.0558], ["H", "8f", 0.2025, 0.1785, 0.0744], ["H", "8f", 0.2242, 0.3451, 0.4757], ["Cl", "4e", 0, 0.2508, 0.25]]}}, "values": {"formation_energy_eV_per_atom": -0.011, "energy_above_hull_meV_per_atom": 236, "cohesive_energy_eV_per_atom": 5.23, "band_gap_eV": 2.08, "gap_is_direct": false, "least_direct_gap_eV": 2.11, "density_g_per_cm3": 2.0, "volume_Å3_per_atom": 10.36, "magnetic_order": "none", "covalent_groups_of_non_metals_per_formula_unit": {"C14H10N3": 1}, "dimensions_of_bonding": 0, "is_polar": false, "nearest_neighbours_Å": {"C–H": 1.08, "C–N": 1.33, "Pd–N": 1.88, "Pd–Cl": 2.33}, "neighbours": {"Pd": "3 N (1 at 1.88 and 2 at 2.08 Å) and 1 Cl at 2.33 Å [PdN₃Cl square, uneven bonds, angles 78 to 102°]", "C1, C4, C5 and C7": "1 H at 1.08 Å and 2 C at 1.38 to 1.41 Å (C–C–C 107 to 120°)", "C2 and C3": "1 N at 1.34 to 1.38 Å and 2 C at 1.39 to 1.44 Å", "C6": "1 H at 1.08 Å, 1 N at 1.33 Å and 1 C at 1.39 Å (N–C–C 122°)", "N1 and N2": "2 C at 1.33 to 1.38 Å (113 to 120° apart) and 1 Pd at 1.88 to 2.08 Å", "H1, H2, H3, H4 and H5": "1 C at 1.08 Å", "Cl": "1 Pd at 2.33 Å"}, "lowest_mixture_of_other_formulas": [{"formula": "C", "share_of_atoms": 0.483}, {"formula": "NH3", "space_group": "P2_13", "share_of_atoms": 0.276, "formation_energy_eV_per_atom": -0.365, "structure_is_from": "the Materials Project"}, {"formula": "NH4Cl", "space_group": "P-43m", "share_of_atoms": 0.207, "formation_energy_eV_per_atom": -0.706, "structure_is_from": "the Materials Project"}, {"formula": "Pd", "share_of_atoms": 0.035}], "energy_above_that_mixture_meV_per_atom": 236}, "measured": ["Measured at 200 K: a = 10.611 Å, b = 13.490 Å, c = 8.878 Å and β = 99.56° (Inorganic Chemistry, 2012; COD 4330446). The relaxed volume is 4.1% smaller. In the measured cell, the relaxed fractional coordinates put every atom but H within 0.07 Å of its measured place, and every H within 0.20 Å. A measured place of H is often rough, above all where it was found with X-rays, which hardly see H and put it too near the atom that it is bonded to."], "notes_on_the_results": {"notes": ["DFT reaches this structure both by itself and after a learned potential has taken the relaxation's first steps. No distortion of lower symmetry was looked for, except any that an order of spins or orbitals brings, so the crystal may be unstable against one.", "The strongest bonds, judged by their lengths, form separate PdC₁₄N₃H₁₀Cl groups, and the shortest contact between those is H–H at 2.28 Å. Between atoms other than H it is Pd–C at 3.31 Å.", "No moments survive from a start with parallel spins.", "The band gap is indirect, from the zone-boundary point k = (0, 1, 0) to a point near k = (0.29, 0, −0.05). The least direct gap lies at the zone-boundary point k = (0.5, 0.5, 0). Here k is in the reciprocal axes of the conventional cell."]}, "run_times": {"relaxation_and_ground_state": ["The learned potential PET-MAD, first guess at the structure, which DFT may not use (58 atoms): 37 s on 4 vCPUs (AMD EPYC).", "r²SCAN+rVV10 single point, 2 runs (58 atoms, 18 k-points, spin-polarised): 21 to 22 s each on 16 vCPUs (Intel Xeon).", "r²SCAN+rVV10 relaxation, 4 runs (58 atoms): from 17 s (24 k-points, 2 steps) to 51 s (18 k-points, 15 steps) on 16 vCPUs (Intel Xeon), summing to 2.2 min.", "r²SCAN+rVV10 single point with band energies, 3 runs (58 atoms, 24 k-points): from 14 s (bands at 15 k-points) to 28 s (bands at 53 k-points) on 16 vCPUs (Intel Xeon), summing to 66 s.", "Together these used 67 vCPU-minutes."]}}